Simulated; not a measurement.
{"formula": "Co4ZnAl5", "space_group": "P4/mmm", "property": "relaxed structure and formation energy", "method": {"name": "r²SCAN", "program": "dft", "known_error": "On magnetic metals in our tests, it missed measured formation enthalpies by 0.08 eV per atom and volumes by 2% on average. Its competing phases and elements may have used any of our builds. Put on one zero, their energies agreed within 0.13 meV per atom in nine of ten, but about one magnetic run in fifty ended in another state."}, "notes": ["A learned potential took the relaxation's first steps, and DFT finished it. No distortion of lower symmetry was looked for, except any that an order of spins or orbitals brings, so the crystal may be unstable against one.", "The hull is built from a list of measured and predicted phases of these elements, in the same method. Most of those were relaxed by a learned potential and then loosely by DFT, which in a few left the potential's cell as it was.", "In our tests the cohesive energies of 22 transition metals missed by 0.4 eV per atom on average, and a compound carries its elements' errors in proportion.", "The states at the Fermi level are averaged over about 0.1 eV.", "A label such as Co1 counts that element's sites, in the structure's order.", "The formation energy is relative to ferromagnetic fcc Co (lower in r²SCAN than its usual form), hcp Zn and fcc Al.", "Our list of phases has no other structure of this formula, so none was compared.", "r²SCAN puts the magnetic metals Cr, Fe and Co too low in energy beside many of their compounds, so one that has been made can seem unstable, most of all where that element is among its competing phases. In our tests, the formation energies of CoSb, Co₂P, Zr₂Co, HfCo₂, FeGe, FeSi and Cr₃Si lay about 0.1 to 0.2 eV per atom above measured ones, but those of Pt's alloys with Cr or Fe (CrPt₃, FePt, FePt₃ and Fe₃Pt) lay about as far below.", "r²SCAN can give a metal moments that are too large, or that the real one lacks, and can choose the wrong order."], "values": {"formation_energy_eV_per_atom": -0.417, "energy_above_hull_meV_per_atom": 37, "cohesive_energy_eV_per_atom": 4.25, "band_gap_eV": 0.0, "states_at_fermi_level_per_eV_per_atom": 0.23, "unenhanced_sommerfeld_coefficient_mJ_per_K2_per_mol_of_atoms": 0.54, "density_g_per_cm3": 6.01, "volume_Å3_per_atom": 12.05, "magnetic_order": "antiferromagnetic", "kind_of_order_is_decided_in_this_method": true, "net_moment_μB_per_formula_unit": 0.0, "dimensions_of_bonding": 3, "is_polar": false, "nearest_neighbours_Å": {"Co–Al": 2.41, "Zn–Al": 2.68}, "neighbours": {"Co1": "8 Al (4 at 2.41 and 4 at 2.50 Å), 5 Co (1 at 2.83 and 4 at 2.88 Å) and 1 Zn at 3.03 Å", "Co2": "8 Al (4 at 2.46 and 4 at 2.47 Å) and 6 Co (1 at 2.78, 1 at 2.83 and 4 at 2.88 Å)", "Zn": "8 Al at 2.68 Å, 4 Zn at 2.88 Å and 2 Co at 3.03 Å", "Al1": "8 Co at 2.47 Å and 6 Al (2 at 2.78 and 4 at 2.88 Å)", "Al2": "4 Co at 2.41 Å, 4 Zn at 2.68 Å and 5 Al (1 at 2.74 and 4 at 2.88 Å)", "Al3": "8 Co (4 at 2.46 and 4 at 2.50 Å) and 6 Al (1 at 2.74, 1 at 2.78 and 4 at 2.88 Å)"}, "lowest_mixture_of_other_formulas": [{"formula": "CoAl", "space_group": "Pm-3m", "share_of_atoms": 0.667, "formation_energy_eV_per_atom": -0.537, "structure_is_from": "the Materials Project"}, {"formula": "Co2Al5", "space_group": "P6_3/mmc", "share_of_atoms": 0.233, "formation_energy_eV_per_atom": -0.408, "structure_is_from": "the Materials Project"}, {"formula": "Zn", "share_of_atoms": 0.1}], "energy_above_that_mixture_meV_per_atom": 37}, "structure": {"cell": {"a": 2.883, "c": 14.505}, "sites": [["Co", "2g", 0, 0, 0.2088], ["Co", "2g", 0, 0, 0.4041], ["Zn", "1a", 0, 0, 0], ["Al", "1d", 0.5, 0.5, 0.5], ["Al", "2h", 0.5, 0.5, 0.1199], ["Al", "2h", 0.5, 0.5, 0.3087]], "relaxed_in": "r²SCAN", "before_relaxation": {"source": "a calculated one from the Alexandria database", "space_group": "P4/mmm", "cell": {"a": 2.838, "c": 15.426}, "sites": [["Co", "2g", 0, 0, 0.2163], ["Co", "2g", 0, 0, 0.4064], ["Zn", "1a", 0, 0, 0], ["Al", "1d", 0.5, 0.5, 0.5], ["Al", "2h", 0.5, 0.5, 0.1263], ["Al", "2h", 0.5, 0.5, 0.3127]]}}, "run_times": {"relaxation_and_ground_state": ["The learned potential PET-OMat, first guess at the structure, which DFT may not use (10 atoms): 8 s on 4 vCPUs (AMD EPYC).", "r²SCAN single point, 19 runs: from 8 s (10 atoms, 288 k-points, light settings) to 29 s (20 atoms, 144 k-points, spin-polarised, light settings) on 4 vCPUs (AMD EPYC), summing to 5.7 min.", "r²SCAN single point, 10 runs (spin-polarised): from 8 s to 14 s (both of those: 20 atoms, 144 k-points, light settings) on 16 vCPUs, summing to 1.8 min.", "r²SCAN relaxation, 4 runs (spin-polarised): from 12 s (10 atoms, 324 k-points, 5 steps) to 37 s (10 atoms, 864 k-points, 5 steps) on 16 vCPUs (AMD EPYC), summing to 85 s.", "r²SCAN single point with band energies (10 atoms, 864 k-points, bands at 198 k-points, spin-polarised): 22 s on 16 vCPUs (AMD EPYC).", "Together these used 81 vCPU-minutes."]}}